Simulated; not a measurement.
{"formula": "GeS2", "space_group": "P4_2/nmc", "property": "point defect", "of": {"defect": "S on Ge's site"}, "method": {"name": "HSE06 supercell at one k-point, with the atoms held where r²SCAN+rVV10 left them after a search in PBEsol, and corrected for its size", "program": "VASP 6.6.1, with our DFT code for the band gap and the permittivities, and pydefect 0.10.1 for the correction"}, "notes": ["Charges from +2 to −2 were calculated, in a supercell of 48 atoms whose images lie 9.8 Å apart. There, at one mean-value k-point, away from Γ, VASP relaxed 18 defect structures with PBEsol, and then, with r²SCAN+rVV10, the best at each charge that the defect held. A relaxation stops, often at its first step in the second functional, once it is predicted to gain under 4 meV more in the first or 8 meV in the second, and that gain is counted. One that runs out of steps may have up to 50 meV left. The size correction (after Kumagai and Oba) uses a static permittivity of 5.2 to 10.1 by axis.", "Only the nearest neighbours are listed, so longer bonds may be left out.", "The remaining notes are on the crystal's structure and ground state.", "A real form can lie above another if it is made at high pressure or temperature. DFT can also misrank two forms, as r²SCAN puts rutile above anatase, and hcp Co above bcc.", "The gap in r²SCAN+rVV10 is typically 20 to 30% too narrow, by our tests."], "caution": "Some of these results are doubtful; see the notes after them.", "values": {"host_band_gap_eV": 2.26, "stable_charges": [2, 1, 0, -1, -2], "transition_levels": [{"charges": "+2/+1", "above_valence_band_eV": 0.09, "below_conduction_band_eV": 2.18}, {"charges": "+1/0", "above_valence_band_eV": 1.0, "below_conduction_band_eV": 1.27}, {"charges": "0/-1", "above_valence_band_eV": 1.27, "below_conduction_band_eV": 0.99}, {"charges": "-1/-2", "above_valence_band_eV": 1.64, "below_conduction_band_eV": 0.63}]}, "structure": {"origin_choice": 2, "cell": {"a": 3.476, "c": 11.006}, "sites": [["Ge", "2a", 0.75, 0.25, 0.75], ["S", "4d", 0.25, 0.25, 0.1221]], "relaxed_in": "r²SCAN+rVV10", "starting_structure": "a calculated one from the Materials Project"}, "ground_state": {"method": "r²SCAN+rVV10", "program": "our DFT code", "energy_above_hull_meV_per_atom": 26, "magnetic_order": "none"}, "notes_on_the_results": {"notes": ["VASP then ran HSE06 on five of the defect's structures and on the perfect cell, with the atoms held. Those are the states that were stable in r²SCAN or might become so, and the hybrid hasn't tested any other charge. The valence-band top is the perfect cell's highest level, moved by r²SCAN's step from its k-point to the true top, and the gap of 2.3 eV is HSE06's by our DFT code.", "As the Fermi level rises through the gap, the defect's charge goes from +2 to +1, then 0, then −1, then −2. (+2/+1) lies 0.09 eV above the valence-band top and 2.18 eV below the conduction-band bottom. (+1/0) lies 1.00 eV above the valence-band top and 1.27 eV below the conduction-band bottom. (0/−1) lies 1.27 eV above the valence-band top and 0.99 eV below the conduction-band bottom. (−1/−2) lies 1.64 eV above the valence-band top and 0.63 eV below the conduction-band bottom.", "Counting from the valence-band top, the study from r²SCAN+rVV10's energies, in the same gap, has (+2/+1) at 0.04 eV; (+1/0) at 0.73 eV; (0/−1) at 1.30 eV; (−1/−2) at 1.66 eV.", "At a charge of +2, it has 3 S at 2.05 to 2.16 Å, where Ge had 4 S at 2.24 Å (of which 1 S is now 3.04 Å away), and lies 0.4 Å off the site, and one S atom has moved 1.1 Å off its site, and two S have formed a bond of 2.05 Å. At a charge of +1, with one unpaired electron and 82% of the atoms' spin on two S, it has 2 S at 2.06 Å, where Ge had 4 S at 2.24 Å (of which 2 S are now 2.71 to 3.07 Å away), and lies 0.5 Å off the site, and one S atom has moved 1.1 Å off its site, and two S have formed a bond of 2.06 Å. At a charge of 0, it has 3 S at 2.08 to 2.54 Å, where Ge had 4 S at 2.24 Å (of which 1 S is now 2.67 Å away). At a charge of −1, with one unpaired electron and 69% of the atoms' spin on two S, it has 2 S at 2.05 Å, where Ge had 4 S at 2.24 Å (of which 2 S are now 2.72 to 3.02 Å away), and lies 0.5 Å off the site. At a charge of −2, it has 3 S at 2.02 to 2.32 Å, where Ge had 4 S at 2.24 Å (of which 1 S is now 3.51 Å away), and lies 1.1 Å off the site, and one S atom has moved 0.9 Å towards the defect's site.", "That near the valence-band top, and at so high a charge, (+2/+1) may not lie in the gap at all, given the error of the correction for the cell's size.", "The remaining notes are on the crystal's structure and ground state.", "The crystal lies 26 meV per atom above another structure of this formula, a measured one (COD 1528803) in space group I-42d, whose strongest bonds, judged by their lengths, form a three-dimensional network."], "on_the_method": {"known_error": "This sort of defect wasn't checked systematically, but donors' levels deeper than 0.1 eV were 0.3 eV from measured ones on average, and anion vacancies' 0.5 eV."}}, "run_times": {"this_property": ["Our DFT code, r²SCAN single point, 2 runs (6 atoms): 6 s (64 k-points) and 7 s (288 k-points) on 4 vCPUs (AMD EPYC).", "Our DFT code, r²SCAN single point with band energies, 2 runs (6 atoms, 64 k-points): 7 s (bands at 21 k-points) and 8 s (bands at 67 k-points) on 4 vCPUs (AMD EPYC).", "Our DFT code, HSE06 single point with band energies (6 atoms, 98 k-points, bands at 4 k-points): 30 s on 16 vCPUs (AMD EPYC).", "Our DFT code, r²SCAN single point with band energies (6 atoms, 144 k-points, bands at 4 k-points): 6 s on 4 vCPUs (AMD EPYC).", "Our DFT code, r²SCAN DFPT Γ-point phonons, permittivity and Born charges with their ground state (6 atoms, 128 k-points, 432-point k-mesh for the density and further k-points of its own for the field's response): 29 s on 16 vCPUs (AMD EPYC).", "pydefect, finite-size charge corrections, 21 runs: 2 to 3 s each on 4 vCPUs, summing to 52 s.", "Its runs, timed or not, include those on the perfect crystal, and the semilocal search for the defect's structures."]}}